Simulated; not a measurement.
{"material": "amorphous Ga₀.₉Ti₀.₁O₁.₅₅ on 4H-SiC", "family": "amorphous insulators on GaN and silicon carbide", "design": {"channel": "4H-SiC", "host": "Ga", "guest": "Ti", "share": 0.1, "nitrogen": 0}, "what": "one cell of amorphous Ga₀.₉Ti₀.₁O₁.₅₅", "formula": "Ga42Ti5O73", "method": "Quenched from the melt with the learned potential PET-MAD, which also gave the vibrations, and relaxed with its cell in r²SCAN (our DFT code). The gap with vibrations is from one snapshot, so its difference from the gap at rest is noisy. A gap is at Γ. It passes over one filled level for every 20 anions, and up to as many empty ones that are spread over fewer than ten atoms. The optical permittivity is from r²SCAN in VASP.", "check_against_measurements": {"summary": "Barriers for holes were compared with 18 photoemission values from three groups, mostly of simple oxides on GaN. A change of insulator within one group's values was 0.63 eV off, against 1.03 eV for predicting no change, but among the metal oxides alone it was hardly better than predicting no change. Barriers for electrons failed the same check (1.6 eV off, no better than no change), and oxynitrides, the interface's own dipole and the other properties are unchecked.", "properties": {"barrier for holes": {"bar": "missed, with an error in a change of 0.63 eV, where 0.5 was allowed and predicting no change gives 1.03", "least_change_taken_as_resolved": "0.65 eV"}}, "failed": {"barrier for electrons": "an error in a change of 1.63 eV, against a bar of 0.50 and 1.60 for predicting no change"}}, "known_limit": "Against 12 measured cases on GaN and SiC, ten of this method's conduction edges were within about 0.8 eV, as often high as low. MgO's was about 3 eV too low, and that of an oxide of Al and Ti 1.5 eV too high. So a change in the barrier for electrons between insulators was no better than predicting none.", "caveats": ["By our own rule, a cell is partly crystallised if its cations' strongest Bragg peak is over half a perfect crystal's. Glassy ones have 0.15 to 0.4 of it, and some lie between.", "The hybrid's gaps of these glasses can miss those of real films by about 2 eV either way. Silica's is 9.9 eV against a measured 8.9 (Afanas'ev and Stesmans, 2000), and MgO's barriers on GaN are 2.3 eV for holes and 0.1 for electrons, against a measured 1.2 and 2.8 (Supardan and colleagues, 2019)."], "quench_ps": 15.0, "partly_crystallised": false, "density_g_cm3": 4.756, "optical_permittivity_zz": 3.554, "gap_ev": {"r2scan": 2.854, "hse06": 4.009, "dielectric_dependent_pbe0": 5.066, "dielectric_dependent_pbe0_with_vibrations": 4.69}, "cations": {"Ga": {"anions_around": 4.452, "median_bond_angstrom": 1.88}, "Ti": {"anions_around": 5.4, "median_bond_angstrom": 1.918}}, "largest_force_left_ev_angstrom": 0.033, "structure_from_learned_potential": {"lattice_angstrom": [[11.51, 0.0, 0.0], [0.0, 11.51, 0.0], [0.0, 0.0, 11.51]], "sites_fractional": [["O", 0.197, 0.7822, 0.9338], ["Ga", 0.4041, 0.7327, 0.4571], ["O", 0.1644, 0.9476, 0.3204], ["O", 0.7294, 0.8927, 0.4606], ["Ga", 0.4775, 0.9608, 0.9349], ["O", 0.6999, 0.1945, 0.0674], ["Ga", 0.3012, 0.3645, 0.5349], ["O", 0.1999, 0.4241, 0.425], ["O", 0.5859, 0.4198, 0.4693], ["Ga", 0.0767, 0.4747, 0.1379], ["O", 0.4668, 0.5417, 0.2372], ["O", 0.9888, 0.8849, 0.0185], ["O", 0.5048, 0.9658, 0.7232], ["Ti", 0.8682, 0.8607, 0.1282], ["O", 0.9047, 0.805, 0.7682], ["O", 0.9107, 0.8428, 0.2768], ["O", 0.1399, 0.4007, 0.01], ["O", 0.971, 0.2323, 0.7158], ["Ga", 0.6742, 0.0499, 0.4608], ["Ga", 0.2456, 0.4437, 0.9038], ["O", 0.9486, 0.2314, 0.9819], ["O", 0.5873, 0.079, 0.8975], ["O", 0.2946, 0.6994, 0.3387], ["O", 0.7445, 0.298, 0.8168], ["O", 0.0224, 0.2489, 0.443], ["Ga", 0.87, 0.5886, 0.9988], ["Ga", 0.5976, 0.6342, 0.1835], ["O", 0.4243, 0.8729, 0.3341], ["Ga", 0.3329, 0.4905, 0.1634], ["Ga", 0.3221, 0.5912, 0.6823], ["O", 0.3497, 0.5261, 0.0017], ["Ga", 0.2265, 0.0608, 0.215], ["O", 0.0082, 0.6036, 0.9254], ["Ga", 0.881, 0.9267, 0.4063], ["Ga", 0.0047, 0.1456, 0.8493], ["O", 0.437, 0.6601, 0.7727], ["O", 0.0538, 0.3234, 0.1978], ["Ga", 0.4715, 0.5913, 0.9182], ["O", 0.3021, 0.3422, 0.2026], ["Ga", 0.6724, 0.7559, 0.4014], ["O", 0.8523, 0.0841, 0.4258], ["O", 0.7852, 0.4454, 0.9762], ["O", 0.6301, 0.0502, 0.2929], ["Ga", 0.7983, 0.2825, 0.9749], ["O", 0.7185, 0.5286, 0.6757], ["Ga", 0.5623, 0.4305, 0.3116], ["O", 0.6712, 0.7613, 0.674], ["Ga", 0.6808, 0.7546, 0.9596], ["O", 0.5705, 0.6492, 0.0274], ["Ga", 0.7123, 0.4659, 0.8278], ["Ga", 0.0674, 0.2162, 0.5909], ["O", 0.4467, 0.822, 0.5825], ["O", 0.3419, 0.3242, 0.845], ["O", 0.0567, 0.6411, 0.4473], ["O", 0.8659, 0.0645, 0.8379], ["Ga", 0.2778, 0.8391, 0.2725], ["Ga", 0.9134, 0.5667, 0.4747], ["O", 0.9039, 0.4377, 0.3866], ["O", 0.5464, 0.8189, 0.8839], ["O", 0.4039, 0.2825, 0.4457], ["O", 0.2925, 0.6293, 0.5342], ["O", 0.6762, 0.2129, 0.4313], ["Ga", 0.0397, 0.7406, 0.5815], ["Ga", 0.8328, 0.4452, 0.2434], ["O", 0.7193, 0.0971, 0.641], ["O", 0.5121, 0.0744, 0.5118], ["O", 0.0856, 0.0588, 0.5961], ["Ga", 0.5055, 0.9705, 0.234], ["Ti", 0.1885, 0.9265, 0.9848], ["O", 0.0853, 0.9831, 0.8381], ["Ga", 0.6487, 0.5496, 0.5347], ["Ga", 0.1339, 0.3016, 0.3326], ["Ga", 0.383, 0.2327, 0.2863], ["O", 0.2069, 0.2833, 0.6366], ["O", 0.7674, 0.6317, 0.4522], ["O", 0.6331, 0.7697, 0.2504], ["O", 0.5527, 0.9534, 0.0803], ["O", 0.7946, 0.7135, 0.0772], ["O", 0.7614, 0.8952, 0.9442], ["O", 0.9282, 0.5267, 0.1453], ["Ga", 0.2608, 0.2021, 0.7742], ["Ga", 0.5455, 0.2477, 0.5149], ["O", 0.256, 0.9007, 0.1315], ["Ga", 0.8118, 0.2186, 0.6921], ["Ga", 0.6714, 0.195, 0.2321], ["O", 0.0018, 0.8733, 0.5009], ["O", 0.1362, 0.7769, 0.7033], ["O", 0.756, 0.6345, 0.867], ["Ti", 0.9115, 0.9168, 0.8743], ["O", 0.2249, 0.173, 0.3379], ["O", 0.3922, 0.4472, 0.6413], ["O", 0.5506, 0.6607, 0.46], ["O", 0.8246, 0.314, 0.5632], ["O", 0.3233, 0.9828, 0.9263], ["O", 0.3, 0.0657, 0.7068], ["O", 0.1478, 0.2089, 0.8817], ["O", 0.3895, 0.0867, 0.2169], ["Ga", 0.1948, 0.5842, 0.3904], ["Ga", 0.5972, 0.096, 0.74], ["Ga", 0.1311, 0.9727, 0.4699], ["Ga", 0.8058, 0.6822, 0.7177], ["O", 0.9303, 0.6281, 0.6259], ["O", 0.6859, 0.5076, 0.2377], ["O", 0.1428, 0.097, 0.0871], ["O", 0.5376, 0.2881, 0.2471], ["O", 0.7987, 0.9959, 0.1381], ["O", 0.5511, 0.461, 0.8553], ["O", 0.189, 0.554, 0.2163], ["Ga", 0.4701, 0.3662, 0.7583], ["Ga", 0.1104, 0.6865, 0.8424], ["O", 0.5287, 0.2415, 0.6809], ["O", 0.8023, 0.2876, 0.2629], ["Ga", 0.402, 0.9857, 0.5906], ["Ga", 0.1725, 0.9549, 0.7016], ["Ga", 0.6909, 0.0334, 0.0232], ["Ga", 0.0965, 0.2444, 0.0499], ["Ti", 0.8518, 0.2547, 0.4253], ["Ti", 0.5327, 0.8001, 0.72], ["O", 0.2542, 0.9154, 0.5543], ["O", 0.2095, 0.5556, 0.7926]]}, "structure_after_r2scan": {"lattice_angstrom": [[11.7, -0.073, 0.222], [-0.073, 11.297, 0.174], [0.222, 0.174, 11.459]], "sites_fractional": [["O", 0.199, 0.794, 0.9214], ["Ga", 0.4066, 0.7345, 0.4563], ["O", 0.164, 0.9283, 0.3149], ["O", 0.736, 0.8962, 0.4569], ["Ga", 0.4777, 0.9628, 0.9319], ["O", 0.699, 0.192, 0.0704], ["Ga", 0.312, 0.3646, 0.5389], ["O", 0.2144, 0.4217, 0.4297], ["O", 0.5865, 0.4173, 0.4696], ["Ga", 0.0727, 0.47, 0.1452], ["O", 0.4651, 0.5343, 0.2365], ["O", 0.9728, 0.8775, 0.0133], ["O", 0.4922, 0.9663, 0.7326], ["Ti", 0.8572, 0.8534, 0.1275], ["O", 0.8918, 0.8189, 0.7592], ["O", 0.8991, 0.8299, 0.2767], ["O", 0.1353, 0.4011, 0.0142], ["O", 0.9756, 0.2486, 0.7221], ["Ga", 0.6695, 0.0452, 0.4665], ["Ga", 0.2464, 0.4403, 0.9085], ["O", 0.9469, 0.2224, 0.9896], ["O", 0.5902, 0.0815, 0.8953], ["O", 0.307, 0.6835, 0.3323], ["O", 0.7495, 0.2942, 0.8179], ["O", 0.0306, 0.2726, 0.4494], ["Ga", 0.8687, 0.5888, 0.9931], ["Ga", 0.595, 0.6384, 0.183], ["O", 0.4175, 0.8694, 0.3399], ["Ga", 0.329, 0.4847, 0.1733], ["Ga", 0.3277, 0.5912, 0.6848], ["O", 0.3497, 0.515, 0.0091], ["Ga", 0.2283, 0.0516, 0.2167], ["O", 0.0004, 0.6109, 0.9098], ["Ga", 0.8891, 0.9305, 0.398], ["Ga", 0.0079, 0.1518, 0.8506], ["O", 0.4392, 0.653, 0.7786], ["O", 0.0584, 0.313, 0.206], ["Ga", 0.474, 0.581, 0.9241], ["O", 0.2978, 0.3294, 0.2247], ["Ga", 0.6766, 0.7612, 0.3949], ["O", 0.8738, 0.0914, 0.4043], ["O", 0.7876, 0.4442, 0.9731], ["O", 0.6231, 0.0468, 0.2975], ["Ga", 0.8011, 0.2798, 0.975], ["O", 0.7166, 0.5284, 0.6713], ["Ga", 0.5624, 0.4295, 0.3121], ["O", 0.6642, 0.7655, 0.6691], ["Ga", 0.6782, 0.7529, 0.9539], ["O", 0.5674, 0.6456, 0.0281], ["Ga", 0.7148, 0.4616, 0.825], ["Ga", 0.0713, 0.2324, 0.5959], ["O", 0.4378, 0.8201, 0.5897], ["O", 0.3443, 0.3231, 0.8477], ["O", 0.0609, 0.6438, 0.446], ["O", 0.8641, 0.0763, 0.8267], ["Ga", 0.2785, 0.8271, 0.2703], ["Ga", 0.9122, 0.5767, 0.4691], ["O", 0.8986, 0.4465, 0.3842], ["O", 0.545, 0.8182, 0.8847], ["O", 0.4071, 0.2722, 0.449], ["O", 0.2909, 0.634, 0.5394], ["O", 0.6813, 0.2077, 0.4276], ["Ga", 0.0392, 0.7525, 0.5723], ["Ga", 0.8276, 0.4533, 0.244], ["O", 0.7194, 0.0856, 0.639], ["O", 0.514, 0.0713, 0.5197], ["O", 0.0829, 0.0708, 0.5931], ["Ga", 0.5074, 0.9625, 0.2366], ["Ti", 0.1977, 0.935, 0.9853], ["O", 0.0785, 0.9918, 0.8377], ["Ga", 0.6477, 0.5503, 0.5328], ["Ga", 0.1505, 0.2978, 0.3335], ["Ga", 0.3984, 0.2249, 0.2911], ["O", 0.2123, 0.288, 0.6442], ["O", 0.7663, 0.6353, 0.4449], ["O", 0.6251, 0.7783, 0.2479], ["O", 0.5457, 0.9523, 0.08], ["O", 0.784, 0.7063, 0.075], ["O", 0.7553, 0.8989, 0.9413], ["O", 0.9293, 0.5276, 0.1395], ["Ga", 0.2618, 0.2007, 0.7806], ["Ga", 0.5514, 0.2471, 0.5144], ["O", 0.2662, 0.8891, 0.1242], ["Ga", 0.8199, 0.2004, 0.7012], ["Ga", 0.679, 0.193, 0.2379], ["O", 0.0076, 0.8887, 0.4917], ["O", 0.1264, 0.7864, 0.6975], ["O", 0.7534, 0.6362, 0.8613], ["Ti", 0.9058, 0.922, 0.8686], ["O", 0.2028, 0.144, 0.3563], ["O", 0.4015, 0.4494, 0.6406], ["O", 0.5522, 0.6643, 0.4609], ["O", 0.8282, 0.2937, 0.5638], ["O", 0.3282, 0.0026, 0.9298], ["O", 0.2926, 0.0647, 0.7085], ["O", 0.1482, 0.2137, 0.889], ["O", 0.387, 0.0818, 0.2238], ["Ga", 0.1977, 0.5818, 0.3977], ["Ga", 0.5946, 0.0928, 0.736], ["Ga", 0.1417, 0.0043, 0.4551], ["Ga", 0.7989, 0.6915, 0.71], ["O", 0.9221, 0.6429, 0.6164], ["O", 0.6837, 0.5145, 0.2395], ["O", 0.1453, 0.0894, 0.0913], ["O", 0.5436, 0.2862, 0.2464], ["O", 0.788, 0.9894, 0.1393], ["O", 0.5552, 0.4541, 0.8588], ["O", 0.1855, 0.5445, 0.2214], ["Ga", 0.4747, 0.3655, 0.7598], ["Ga", 0.1146, 0.6921, 0.8388], ["O", 0.533, 0.2419, 0.6806], ["O", 0.8057, 0.2918, 0.2578], ["Ga", 0.3945, 0.9854, 0.5962], ["Ga", 0.1605, 0.9619, 0.6928], ["Ga", 0.6849, 0.0321, 0.024], ["Ga", 0.0906, 0.2388, 0.0556], ["Ti", 0.8657, 0.2554, 0.4211], ["Ti", 0.5271, 0.7982, 0.722], ["O", 0.2518, 0.9306, 0.5445], ["O", 0.2138, 0.5584, 0.7982]]}, "run_times": ["r²SCAN and HSE06 on the channel's crystal in our DFT code (8 atoms): 8 s on 16 vCPUs (Intel Xeon).", "melt, quench and vibrations of the glass with PET-MAD, 6 runs (120 atoms): 1,070 to 3,274 s each on 4 vCPUs (AMD EPYC, Intel Xeon).", "r²SCAN relaxation of the glass in our DFT code, 6 runs (120 atoms): 166 to 704 s each on 16 vCPUs (AMD EPYC, Intel Xeon).", "levels of the glass in our DFT code, once with HSE06 and twice with dielectric-dependent PBE0, 6 runs (120 atoms): 421 to 1,448 s each on 16 vCPUs (AMD EPYC, Intel Xeon).", "melt and quench of the insulator on the channel with PET-MAD, 10 runs (292 atoms): 867 to 2,093 s each on 16 vCPUs (AMD EPYC, Intel Xeon).", "r²SCAN relaxation of the stack in our DFT code, 10 runs (388 atoms): 233 to 790 s each on 16 vCPUs (Intel Xeon)."]}